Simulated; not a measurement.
{"formula": "MgCd2O3", "space_group": "Cc", "property": "Seebeck coefficient against doping and temperature", "of": {"carriers": "holes"}, "method": {"name": "Boltzmann equation at a constant relaxation time, on HSE06's bands with spin–orbit coupling, as our own script fitted them to its levels and r²SCAN's", "program": "The DFT code and BoltzTraP2 26.3.1", "known_error": "In our only tests with gaps over 1 eV in r²SCAN, on three oxides and TiCoSb, whose gaps reach 2.2 eV, it fell short of all 14 measured coefficients, typically by a third."}, "notes": ["BoltzTraP2 interpolated the bands from 285 k-points that symmetry leaves distinct, and misses further points near the edges by about 1 meV.", "Each mass is that of one parabolic band with as many holes and the same conductivity or Seebeck coefficient.", "The values without an axis are for grains of all orientations side by side. In so low a symmetry the axes are the conductivity's principal ones, which are found anew at each doping and temperature.", "While one sign of carrier conducts, the coefficient depends on how the relaxation time changes with energy, and not on its length. The second set of values has scattering in proportion to the density of states, which in doped crystals missed measurements by more, nearly always falling short, and sometimes had the wrong sign.", "Doping only moves the Fermi level in the static crystal's bands, which is crude at 10²¹ per cm³. Phonon drag and polarons are left out, and whether the crystal can be so doped or so heated isn't calculated.", "The remaining notes are on the crystal's structure and ground state.", "The gap of an oxide of Zn, Cd, In or tetravalent Sn in r²SCAN is often half the real one."], "caution": "Some of these results are doubtful; see the notes after them.", "structure": {"cell": {"a": 5.968, "b": 10.457, "c": 5.924, "beta": 108.53}, "sites": [["Mg", "4a", 0, 0.0795, 0], ["Cd", "4a", 0.0026, 0.2433, 0.4986], ["Cd", "4a", 0.4964, 0.0841, 0.4985], ["O", "4a", 0.1088, 0.0676, 0.3522], ["O", "4a", 0.1174, 0.2349, 0.8893], ["O", "4a", 0.1526, 0.4147, 0.3887]], "relaxed_in": "r²SCAN", "starting_structure": "a calculated one from the Alexandria database"}, "values": {"net_doping_per_cm3": [1e+18, 1e+19, 1e+20, 1e+21], "seebeck_coefficient_microvolt_per_K": {"300 K": [663, 466, 281, 140], "600 K": [794, 596, 399, 214], "900 K": [844, 646, 448, 254]}, "seebeck_coefficient_with_scattering_by_density_of_states_microvolt_per_K": {"300 K": [540, 344, 163, 55], "600 K": [687, 489, 296, 135], "900 K": [769, 571, 374, 194]}, "seebeck_coefficient_by_axis_microvolt_per_K": {"best conducting": {"300 K": [643, 447, 272, 147], "600 K": [796, 598, 401, 214], "900 K": [839, 641, 443, 247]}, "second": {"300 K": [684, 485, 288, 137], "600 K": [792, 594, 398, 217], "900 K": [848, 649, 452, 259]}, "third": {"300 K": [675, 477, 287, 131], "600 K": [792, 594, 397, 212], "900 K": [849, 651, 453, 260]}}, "conductivity_over_relaxation_time_1e18_per_ohm_m_s": {"300 K": [0.011, 0.11, 1.0, 8.7], "600 K": [0.0083, 0.083, 0.82, 7.7], "900 K": [0.007, 0.07, 0.7, 6.7]}, "conductivity_over_relaxation_time_by_axis_1e18_per_ohm_m_s": {"best conducting": {"300 K": [0.015, 0.15, 1.4, 12], "600 K": [0.011, 0.11, 1.1, 10], "900 K": [0.0092, 0.092, 0.92, 8.8]}, "second": {"300 K": [0.0095, 0.095, 0.92, 7.2], "600 K": [0.0073, 0.073, 0.72, 6.6], "900 K": [0.0062, 0.062, 0.62, 5.9]}, "third": {"300 K": [0.0086, 0.086, 0.84, 7.2], "600 K": [0.0066, 0.066, 0.65, 6.0], "900 K": [0.0056, 0.056, 0.56, 5.3]}}, "fermi_level_below_the_valence_band_top_eV": {"300 K": [-0.13, -0.07, 0.0, 0.08], "600 K": [-0.33, -0.21, -0.09, 0.04], "900 K": [-0.56, -0.39, -0.21, -0.02]}, "conductivity_mass_in_electron_masses": {"300 K": [2.6, 2.6, 2.7, 3.2], "600 K": [3.4, 3.4, 3.4, 3.7], "900 K": [4.0, 4.0, 4.0, 4.2]}, "seebeck_mass_in_electron_masses": {"300 K": [3.7, 3.8, 4.0, 5.5], "600 K": [5.1, 5.1, 5.2, 5.4], "900 K": [5.0, 5.0, 5.0, 5.0]}, "highest_power_factor_over_relaxation_time_1e10_W_per_m_K2_s": {"300 K": 17, "600 K": 35, "900 K": 43}, "doping_at_that_power_factor_per_cm3": {"300 K": 1e+21, "600 K": 1e+21, "900 K": 1e+21}, "seebeck_coefficient_at_that_power_factor_microvolt_per_K": {"300 K": 140, "600 K": 214, "900 K": 254}, "gap_of_these_bands_eV": 2.01}, "ground_state": {"method": "r²SCAN", "program": "dft", "energy_above_hull_meV_per_atom": 108, "magnetic_order": "none"}, "notes_on_the_results": {"notes": ["The bands are r²SCAN's, corrected by a fit to HSE06's own levels at 40 k-points. Near the edges the fit misses a point that is left out of it by about 3 meV, on average.", "The bands have a gap of 2.01 eV, against a gap of 1.04 eV in r²SCAN with spin–orbit coupling.", "Within 0.3 eV of their top, the valence bands have maxima at Γ (one valley), at Γ (one valley, 0.09 eV lower), at Γ (one valley, 0.13 eV lower) and at the zone-boundary point k = (0, 0, 0.5) (one valley, in one spin–orbit branch, 0.25 eV lower). Here k is in the reciprocal axes of the conventional cell. Valleys with a barrier of under 15 meV between them count as one. Where the coupling parts the spins, a valley that is named for a point may lie beside it.", "The highest power factor is sought among the dopings of 10¹⁷ to 10²¹ per cm³ that give the coefficient the carriers' own sign, and leave the Fermi level within 0.5 eV of the gap. At 300, 600 and 900 K it is still rising at one of those limits.", "The remaining notes are on the crystal's structure and ground state.", "Another structure of this formula, one from Alexandria in space group Cmc2_1, lies 23 meV per atom below the crystal."]}, "run_times": {"this_property": ["r²SCAN+SOC single point with band energies, 6 runs (12 atoms, 60 k-points): from 10 s (bands at 10 k-points) to 32 s (bands at 99 k-points) on 16 vCPUs (AMD EPYC), summing to 2.1 min.", "Gaussian-process model of a hybrid's correction to the bands, 3 runs: 2 s each on 4 vCPUs (Intel Xeon), summing to 6 s.", "HSE06+SOC single point with band energies, 2 runs (12 atoms, 3×3×3 k-mesh, light settings): 2.2 min (bands at 12 k-points) and 2.9 min (bands at 18 k-points) on 16 vCPUs (AMD EPYC).", "BoltzTraP2, band interpolation and Boltzmann transport (12 atoms, 18 bands, 285 irreducible k-points): 9 s on 4 vCPUs (Intel Xeon).", "BoltzTraP2, band interpolation and search for valleys (12 atoms, 18 bands, 285 irreducible k-points): 4 s on 4 vCPUs (Intel Xeon).", "Together these used 1.9 vCPU-hours."]}}